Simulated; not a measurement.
{"formula": "C9H9N3O2S2", "space_group": "P-1", "property": "orbital make-up of the electronic states", "method": {"name": "r²SCAN+rVV10, with Löwdin's projections of the states", "program": "our DFT code", "known_error": "In our tests on 61 crystals, our DFT code and VASP agreed within 0.05 eV on a centre and 1 point on a share nine times in ten, but another choice of orbitals often changes a share by 10 to 60% of itself, and typically moves a centre by 0.1 eV, or by 0.3 for an early metal's d and 0.7 for a metal's p."}, "notes": ["Our DFT code projects the states on free atoms' orbitals, made orthogonal by Löwdin's method, and our own script averages over energy, so counts and shares are approximate.", "A shell's centre is the mean energy of the middle 80% of its filled states, over all its element's atoms, and its marks are the means around their 10% and 90% points. Its count includes its share of the bonds, so a formally empty shell has one too.", "What a shell has below the lowest energy that is counted, as in the 2s bands of N, O and F, is left out, so its count can be short.", "Energies are from the valence-band top, and states are counted down to −12 eV. A shell may have gaps between its marks, so its centre is a mean and needn't be a level. Weight in a distant band can pull a mark far out, and the centre too.", "The shares of the highest filled and the lowest empty state are means over any states that are degenerate with them. Those within 0.3 eV can differ, since a flatter band nearby can outweigh that state.", "The rest of the states lies in shells that aren't named, such as most elements' outer s, or in no orbital, as between the atoms.", "The remaining notes are on the crystal's structure and ground state.", "In a crystal of molecules, the gap in r²SCAN+rVV10 was typically 35 to 45% narrower than by G₀W₀ in our tests."], "structure": {"cell": {"a": 6.441, "b": 7.673, "c": 11.076, "alpha": 74.91, "beta": 85.05, "gamma": 74.43}, "sites": [["C", "2i", 0.0299, 0.3349, 0.3774], ["C", "2i", 0.1075, 0.2305, 0.9755], ["C", "2i", 0.1515, 0.6844, 0.6871], ["C", "2i", 0.1999, 0.1669, 0.8718], ["C", "2i", 0.2259, 0.2955, 0.0453], ["C", "2i", 0.323, 0.3009, 0.5146], ["C", "2i", 0.4126, 0.1716, 0.8389], ["C", "2i", 0.4677, 0.7625, 0.0926], ["C", "2i", 0.4384, 0.2975, 0.012], ["H", "2i", 0.0568, 0.7735, -0.0038], ["H", "2i", 0.1006, 0.8056, 0.7269], ["H", "2i", 0.1092, 0.1143, 0.8176], ["H", "2i", 0.2079, 0.5581, 0.761], ["H", "2i", 0.1544, 0.3424, 0.1271], ["H", "2i", 0.2841, 0.7069, 0.6218], ["H", "2i", 0.3029, 0.7617, 0.1211], ["H", "2i", 0.3581, 0.5575, 0.4059], ["H", "2i", 0.4685, 0.657, 0.9309], ["O", "2i", 0.232, 0.9477, 0.2765], ["O", "2i", 0.4465, 0.947, 0.6932], ["N", "2i", 0.1165, 0.4742, 0.3414], ["N", "2i", 0.2788, 0.4531, 0.4185], ["N", "2i", 0.4797, 0.2749, 0.5914], ["S", "2i", 0.1455, 0.1667, 0.51], ["S", "2i", 0.4613, 0.9075, 0.2917]], "relaxed_in": "r²SCAN+rVV10", "starting_structure": "a measured one from the Crystallography Open Database"}, "values": {"filled_shells": {"C 2p": {"electrons_per_atom": 2.8, "centre_eV": -4.73, "lower_mark_eV": -9.1, "upper_mark_eV": -1.1}, "H 1s": {"electrons_per_atom": 0.6, "centre_eV": -5.58, "lower_mark_eV": -9.6, "upper_mark_eV": -3.0}, "O 2p": {"electrons_per_atom": 4.8, "centre_eV": -3.39, "lower_mark_eV": -6.9, "upper_mark_eV": -1.5}, "N 2p": {"electrons_per_atom": 3.4, "centre_eV": -4.55, "lower_mark_eV": -9.8, "upper_mark_eV": -0.7}, "S 3p": {"electrons_per_atom": 2.6, "centre_eV": -4.57, "lower_mark_eV": -8.9, "upper_mark_eV": -1.4}}, "shares_within_0.3_eV_of_the_valence_band_top_percent": {"N 2p": 58, "C 2p": 25, "S 3p": 10, "O 2p": 3, "H 1s": 2, "the rest": 2}, "shares_within_0.3_eV_of_the_conduction_band_bottom_percent": {"C 2p": 68, "S 3p": 11, "N 2p": 7, "O 2p": 2, "H 1s": 2, "the rest": 9}, "shares_of_the_highest_filled_state_percent": {"N 2p": 60, "C 2p": 23, "S 3p": 11, "O 2p": 2, "H 1s": 2, "the rest": 2}, "shares_of_the_lowest_empty_state_percent": {"C 2p": 59, "S 3p": 14, "N 2p": 12, "H 1s": 2, "O 2p": 2, "the rest": 11}}, "ground_state": {"method": "r²SCAN+rVV10", "program": "our DFT code", "energy_above_hull_meV_per_atom": 266, "magnetic_order": "none"}, "notes_on_the_results": {"notes": ["The remaining notes are on the crystal's structure and ground state.", "Its volume ends 7% smaller than in the measured structure from which it began. The calculation leaves out thermal and zero-point expansion."]}, "run_times": {"this_property": ["Our DFT code, r²SCAN+rVV10 single point with density of states (50 atoms, 48 k-points, 432-point k-mesh for the density of states): 88 s on 16 vCPUs (AMD EPYC)."]}}